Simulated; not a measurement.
{"formula": "Sn3PS4F3", "space_group": "R3", "property": "lattice thermal conductivity", "of": {"temperature_K": 600}, "method": {"name": "the phonons' Boltzmann equation with three-phonon, four-phonon and isotope scattering, and wave-like tunnelling between branches, on forces from r²SCAN", "program": "The DFT code, phono3py 4.13 and FourPhonon 1.3, with our own scripts for the force constants", "known_error": "In our tests near 300 K, some in PBEsol, crystals that were too anharmonic for this method or had imaginary modes came out at 0.3 to 4 times the measured value."}, "notes": ["The crystal is taken as perfectly ordered, and any mixing of its elements on one kind of site, as in a solid solution, would usually lower the conductivity, and greatly if their masses differ widely.", "An element's sites are numbered in the order in which the structure lists them.", "Wavevectors q are in the reciprocal axes of the conventional cell. After ≡ comes the shortest equivalent one.", "The values leave out spin–orbit coupling.", "The remaining notes are on the crystal's structure and ground state.", "The gap in r²SCAN is typically 20 to 30% too narrow, by our tests."], "caution": "Some of these results are doubtful; see the notes after them.", "values": {"conductivity_W_per_m_K": null}, "structure": {"cell": {"a": 12.909, "c": 5.929}, "sites": [["Sn", "9b", 0.092, 0.5293, 0], ["P", "3a", 0, 0, 0.91], ["S", "3a", 0, 0, 0.5659], ["S", "9b", -0.1134, 0.8299, 1.0243], ["F", "9b", 0.099, 0.3897, 0.163]], "relaxed_in": "r²SCAN", "starting_structure": "a calculated one from the Open Quantum Materials Database"}, "ground_state": {"method": "r²SCAN", "program": "dft", "energy_above_hull_meV_per_atom": 49, "magnetic_order": "none"}, "notes_on_the_results": {"notes": ["The conductivity isn't settled, since at 600 K the calculated widths of its phonons are on average 25.2% of their frequencies, counting none as over 100%, and we trust this perturbation theory only up to 8%. Without four-phonon scattering, whose calculated rates are unsure once they are so high, the mean width would be 13.7%. The fitted force constants give no imaginary phonon.", "The solution itself came to 0.40 W/(m K), as a mean over directions. That and the figures below may be far off, and count as no values. In our tests, crystals that were too anharmonic mostly came out at 0.4 to 0.9 times their measured conductivities, but CuI at 4 times. The force constants were fitted to the forces in 128 randomly displaced supercells, with Born charges found by perturbation theory with r²SCAN.", "By direction, the solution came to 0.35 W/(m K) in the plane of a and b, and 0.51 along c.", "The heat capacity is 1.55 MJ/(m³ K). In displacements as large as classical thermal motion's, the cubic forces are 29% of the harmonic ones. The strongest bonds set that figure, which says little of a loosely held atom. Over all the modes, most of which carry little heat, the phonons' widths are on average 25.2% of their frequencies, and would be 13.7% without four-phonon scattering. Four-phonon collisions make 49% of the scattering of those that carry the heat.", "Half of the heat is carried by phonons below 22 cm⁻¹, and nine tenths below 195, in a spectrum that reaches 562 and whose widest gap runs from 296 to 373. Half is carried by free paths of over 2.4 nm, in modes that hold 0.58% of the heat capacity. Half is carried by phonons that are faster than 1.6 km/s, and half by those that live longer than 1.2 ps. These medians follow whichever modes still carry the heat, so more scattering can raise them.", "By frequency, in steps of 50 cm⁻¹ from zero, the shares of the heat are 78, 7, 1, 3, 2, 0, 0, 1, 2 and 0%, with 5% above 500. By branch, counted from the lowest at each wavevector, the first 6 carry 15, 23, 38, 3, 2 and 1%, and the other 27 together 18%.", "These are the 8 modes with the largest shares of the heat on this mesh of 825 wavevectors, each with its number of equivalent wavevectors, its frequency, speed and lifetime, and their joint share: branch 3 at q = (1/5, 0, 0), ×6, 11 cm⁻¹, 2.3 km/s, 7.2 ps, 8.3%; branch 3 at q = (0, 0, 1/11), ×2, 18 cm⁻¹, 3.3 km/s, 6.5 ps, 4.7%; branch 3 at q = (0, 1/5, 1/11), ×6, 22 cm⁻¹, 2.8 km/s, 2.9 ps, 4.1%; branch 3 at q = (1/5, 0, 1/11), ×6, 21 cm⁻¹, 2.9 km/s, 2.4 ps, 3.6%; branch 2 at q = (1/5, 0, 0), ×6, 9 cm⁻¹, 2.0 km/s, 4.0 ps, 3.5%; branch 2 at q = (0, 1/5, 1/11), ×6, 11 cm⁻¹, 1.7 km/s, 4.9 ps, 2.5%; branch 1 at q = (1/5, 0, 0), ×6, 4 cm⁻¹, 1.2 km/s, 7.3 ps, 2.1%; branch 2 at q = (0, 0, 1/11), ×2, 10 cm⁻¹, 1.9 km/s, 9.3 ps, 2.1%. The modes nearest Γ also stand for the longer waves that the mesh misses, so their shares, and those of the lowest frequencies, depend on the mesh. The four-phonon rates are sampled at random, so the lifetime and share of a mode that is scattered mostly that way can be far off.", "It would be 28% higher without four-phonon scattering, the same with one isotope of each element, and the same by relaxation times, which treat every collision as resisting the flow. Tunnelling between modes gives 77% of it, or 0.31 W/(m K), which is left out of the shares of the heat above. Our own correction for the longest sound waves, which phono3py's mesh samples poorly, gives 3% of the conductivity. In grains of 100 nm, whose walls scatter every phonon, it is 0.40 W/(m K), or 100% as much. That includes 0.31 W/(m K) of tunnelling, which was calculated again with the walls' scattering added to the modes' widths. Of the heat in those grains, tunnelling aside, half is carried below 22 cm⁻¹ and nine tenths below 200, and the lowest three branches carry 75%. With tunnelling, the conductivity within such a grain is 0.35 W/(m K) along a, 0.35 along b and 0.49 along c. Tunnelling isn't calculated again for the mean values without four-phonon scattering and with one isotope of each element, but is held at 0.31 W/(m K).", "By the fitted force constants, the lowest optical mode at Γ is 56 cm⁻¹, with 69% of its kinetic energy on Sn and 17% on S (15% on S2); and the lowest mode of the waves that double the cell, at q = (0, 1/2, 1) ≡ (1/2, 1/2, 0), is 10 cm⁻¹, moving the atoms mostly perpendicular to c, with 58% of its kinetic energy on Sn, 21% on S (13% on S2) and 17% on F. Under 40 cm⁻¹ the fit can be off by tens of cm⁻¹, and can hide a weak instability. A mode can be low because its atoms are heavy, so these shares needn't show which atom is held most loosely.", "At 600 K its phonons are strongly damped. Heat then also shifts their frequencies, which is left out, and can change the value by a third or more.", "In its harmonic spectrum, by frozen waves, a mode at Γ or on the zone's boundary is too soft, beside the calculation's noise, to be sure of its frequency or that it's real.", "The remaining notes are on the crystal's structure and ground state.", "The crystal's relaxation moved far from the starting structure."]}, "run_times": {"this_property": ["Drawing of randomly displaced supercells: 2 s on 4 vCPUs (AMD EPYC).", "r²SCAN single point, 98 runs: from 8 s (33 atoms, 4 k-points) to 45 s (33 atoms, 2×2×2 k-mesh) on 4 vCPUs, summing to 41 min.", "r²SCAN single point, 34 runs: from 5 s (44 atoms, 2×2×2 k-mesh) to 14 s (55 atoms, 4 k-points) on 16 vCPUs, summing to 4.3 min.", "r²SCAN DFPT permittivity and Born charges with their ground state (11 atoms, 80 k-points, further k-points of its own for the field's response): 12 s on 16 vCPUs (AMD EPYC).", "phono3py and FourPhonon, phonon Boltzmann transport with three-phonon scattering and randomly sampled four-phonon processes, after a fit of force constants to given forces (11 atoms, 825 three-phonon q-points): 4.0 min on 16 vCPUs (AMD EPYC).", "Together these used 5.0 vCPU-hours."]}}